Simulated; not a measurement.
{"series": "on several surfaces: BMe₃ binds at X–H and loses Me as CH₄", "what_changes": "the surface", "about": "These values are gathered from the members' own records, and the series may have further members that aren't given here. A pair of members is compared in the methods that have both. The methods disagree on it if two put it in opposite orders, each by more than any stated margin, and it's otherwise too close to tell if one is within that margin. Signs are counted likewise. A percentage is null where the mean size is within the margin. Agreement between methods doesn't show that they're right.", "quantities": [{"quantity": "the barrier from the lowest earlier minimum on the surface to the saddle, in eV", "methods_and_checks": [{"for": ["Si(100)-(2×1), with one H on each dimer atom"], "about": "Plane-wave PAW DFT on slabs in VASP 6.6.1, with no zero-point terms. A learned potential proposed the structures, r²SCAN+rVV10 converged them, and any other method is a single point on those. This sort of step hasn't been checked against measurements. Where 17 of our saddles' energies from the gas were set against experiments, mostly for small molecules on silicon and metals, r²SCAN+rVV10 was off by 0.38 eV on average (70% of their mean size), and too low in 16. On the same structures the error was 0.30 eV (55%) in rev-vdW-DF2, 0.28 eV (51%) in RPBE. These checks, and any counts of repeated searches, are from calculations in our DFT code, another code. On our DFT code's structures for 81 cases, VASP's barriers and energies differed from that code's by a mean 0.016 eV in r²SCAN+rVV10 (1.4% of their mean size), by 0.009 eV or less in HSE06-D3(BJ) and RPBE (under 1%), and by 0.031 eV in rev-vdW-DF2 (3%). In the 38 quickest of 64 cases that were repeated whole, r²SCAN+rVV10's values differed by a median 0.013 eV (1%). But three of those searches ended with another path or site, and had values up to fourfold, or 1.5 eV, apart. RPBE has no dispersion term, so can put a state that dispersion binds, as it does a large adsorbed molecule, far too high. The methods' agreement is therefore also counted without it. A value “on a cluster” is a hybrid's on the slab, corrected to the named method on a cluster that is cut from it, and so isn't independent of that hybrid's."}, {"for": ["hydroxylated α-Al₂O₃(0001), with 15.3 bridging OH per nm²"], "about": "Plane-wave PAW DFT on slabs in VASP 6.6.1, with no zero-point terms. A learned potential proposed the structures, r²SCAN+rVV10 converged them, and any other method is a single point on those. This sort of step missed our check against measurements. Against 4 measured apparent activation energies, of silanes with silica's OH and of water with Al–CH₃, with zero-point terms added, r²SCAN+rVV10 was off by 0.27 eV on average (31% of their mean size), and too low in 2. On the same structures the error was 0.26 eV (30%) in HSE06-D3(BJ), 0.28 eV (33%) in rev-vdW-DF2, 0.48 eV (56%) in RPBE. Of 5 differences over 0.3 eV between those cases, r²SCAN+rVV10 had the right sign in 3, and was off by 0.45 eV (55%) on average. One reference was measured in supercritical CO₂, and one is our slope through two measured rates. No barrier of a metal precursor, or on a nitride, was checked. As a rough test of energies, one molecule's ligand exchanges in r²SCAN+rVV10 released this share of a whole cycle's measured heat, which includes the film's condensation: 72% for Al₂O₃. These checks, and any counts of repeated searches, are from calculations in our DFT code, another code. On our DFT code's structures for 81 cases, VASP's barriers and energies differed from that code's by a mean 0.016 eV in r²SCAN+rVV10 (1.4% of their mean size), by 0.009 eV or less in HSE06-D3(BJ) and RPBE (under 1%), and by 0.031 eV in rev-vdW-DF2 (3%). In the 38 quickest of 64 cases that were repeated whole, r²SCAN+rVV10's values differed by a median 0.013 eV (1%). But three of those searches ended with another path or site, and had values up to fourfold, or 1.5 eV, apart. RPBE has no dispersion term, so can put a state that dispersion binds, as it does a large adsorbed molecule, far too high. The methods' agreement is therefore also counted without it."}, {"for": ["α-cristobalite SiO₂(101) with 4.9 single silanols per nm²", "β-Si₃N₄(0001) with 6.0 NH₂ and 6.0 NH per nm²"], "about": "Plane-wave PAW DFT on slabs in VASP 6.6.1, with no zero-point terms. A learned potential proposed the structures, r²SCAN+rVV10 converged them, and any other method is a single point on those. This sort of step missed our check against measurements. Against 4 measured apparent activation energies, of silanes with silica's OH and of water with Al–CH₃, with zero-point terms added, r²SCAN+rVV10 was off by 0.27 eV on average (31% of their mean size), and too low in 2. On the same structures the error was 0.26 eV (30%) in HSE06-D3(BJ), 0.28 eV (33%) in rev-vdW-DF2, 0.48 eV (56%) in RPBE. Of 5 differences over 0.3 eV between those cases, r²SCAN+rVV10 had the right sign in 3, and was off by 0.45 eV (55%) on average. One reference was measured in supercritical CO₂, and one is our slope through two measured rates. No barrier of a metal precursor, or on a nitride, was checked. As a rough test of energies, one molecule's ligand exchanges in r²SCAN+rVV10 released this share of a whole cycle's measured heat, which includes the film's condensation: 72% for Al₂O₃. These checks, and any counts of repeated searches, are from calculations in our DFT code, another code. On our DFT code's structures for 81 cases, VASP's barriers and energies differed from that code's by a mean 0.016 eV in r²SCAN+rVV10 (1.4% of their mean size), by 0.009 eV or less in HSE06-D3(BJ) and RPBE (under 1%), and by 0.031 eV in rev-vdW-DF2 (3%). In the 38 quickest of 64 cases that were repeated whole, r²SCAN+rVV10's values differed by a median 0.013 eV (1%). But three of those searches ended with another path or site, and had values up to fourfold, or 1.5 eV, apart. RPBE has no dispersion term, so can put a state that dispersion binds, as it does a large adsorbed molecule, far too high. The methods' agreement is therefore also counted without it. A value “on a cluster” is a hybrid's on the slab, corrected to the named method on a cluster that is cut from it, and so isn't independent of that hybrid's."}], "members": [{"member": "Si(100)-(2×1), with one H on each dimer atom", "r²SCAN+rVV10": 0.98, "CCSD(T) on a cluster": 1.15, "HSE06-D3(BJ)": 0.92, "rev-vdW-DF2": 0.91, "RPBE": 1.27, "ωB97M-V on a cluster": 1.19}, {"member": "hydroxylated α-Al₂O₃(0001), with 15.3 bridging OH per nm²", "r²SCAN+rVV10": 1.4, "HSE06-D3(BJ)": 1.32, "rev-vdW-DF2": 1.32, "RPBE": 1.78}, {"member": "α-cristobalite SiO₂(101) with 4.9 single silanols per nm²", "r²SCAN+rVV10": 0.94, "CCSD(T) on a cluster": 1.1, "HSE06-D3(BJ)": 0.95, "rev-vdW-DF2": 0.88, "RPBE": 1.07, "ωB97M-V on a cluster": 1.08}, {"member": "β-Si₃N₄(0001) with 6.0 NH₂ and 6.0 NH per nm²", "r²SCAN+rVV10": 1.51, "CCSD(T) on a cluster": 1.7, "HSE06-D3(BJ)": 1.55, "rev-vdW-DF2": 1.46, "RPBE": 1.44, "ωB97M-V on a cluster": 1.66}], "agreement": {"margin": 0.03, "all methods but CCSD(T) on a cluster and RPBE and ωB97M-V on a cluster": {"on_each_member's_sign": {"agree": 4, "disagree": 0}, "on_each_pair's_order": {"agree": 5, "disagree": 0, "too_close_to_tell": 1}}, "all methods": {"on_each_member's_sign": {"agree": 4, "disagree": 0}, "on_each_pair's_order": {"agree": 4, "disagree": 1, "too_close_to_tell": 1}}, "HSE06-D3(BJ) against r²SCAN+rVV10": {"on_each_member's_sign": {"agree": 4, "disagree": 0}, "on_each_pair's_order": {"agree": 5, "disagree": 0, "too_close_to_tell": 1}, "mean_difference": -0.0225, "mean_absolute_difference_as_percent_of_the_mean_size": 3.9, "mean_absolute_difference_in_changes_between_members_as_percent_of_their_mean_size": 20.2}, "rev-vdW-DF2 against r²SCAN+rVV10": {"on_each_member's_sign": {"agree": 4, "disagree": 0}, "on_each_pair's_order": {"agree": 5, "disagree": 0, "too_close_to_tell": 1}, "mean_difference": -0.065, "mean_absolute_difference_as_percent_of_the_mean_size": 5.4, "mean_absolute_difference_in_changes_between_members_as_percent_of_their_mean_size": 4.7}, "RPBE against r²SCAN+rVV10": {"on_each_member's_sign": {"agree": 4, "disagree": 0}, "on_each_pair's_order": {"agree": 5, "disagree": 1}, "mean_difference": 0.183, "mean_absolute_difference_as_percent_of_the_mean_size": 18.0, "mean_absolute_difference_in_changes_between_members_as_percent_of_their_mean_size": 70.9}, "CCSD(T) on a cluster against r²SCAN+rVV10": {"on_each_member's_sign": {"agree": 3, "disagree": 0}, "on_each_pair's_order": {"agree": 3, "disagree": 0}, "mean_difference": 0.173, "mean_absolute_difference_as_percent_of_the_mean_size": 15.2, "mean_absolute_difference_in_changes_between_members_as_percent_of_their_mean_size": 5.3}, "ωB97M-V on a cluster against r²SCAN+rVV10": {"on_each_member's_sign": {"agree": 3, "disagree": 0}, "on_each_pair's_order": {"agree": 3, "disagree": 0}, "mean_difference": 0.167, "mean_absolute_difference_as_percent_of_the_mean_size": 14.6, "mean_absolute_difference_in_changes_between_members_as_percent_of_their_mean_size": 12.3}}}, {"quantity": "the largest rise on the whole way from the reactants to the products, any desorption included, in eV", "methods_and_checks": [{"for": ["Si(100)-(2×1), with one H on each dimer atom"], "about": "Plane-wave PAW DFT on slabs in VASP 6.6.1, with no zero-point terms. A learned potential proposed the structures, r²SCAN+rVV10 converged them, and any other method is a single point on those. This sort of step hasn't been checked against measurements. Where 17 of our saddles' energies from the gas were set against experiments, mostly for small molecules on silicon and metals, r²SCAN+rVV10 was off by 0.38 eV on average (70% of their mean size), and too low in 16. On the same structures the error was 0.30 eV (55%) in rev-vdW-DF2, 0.28 eV (51%) in RPBE. These checks, and any counts of repeated searches, are from calculations in our DFT code, another code. On our DFT code's structures for 81 cases, VASP's barriers and energies differed from that code's by a mean 0.016 eV in r²SCAN+rVV10 (1.4% of their mean size), by 0.009 eV or less in HSE06-D3(BJ) and RPBE (under 1%), and by 0.031 eV in rev-vdW-DF2 (3%). In the 38 quickest of 64 cases that were repeated whole, r²SCAN+rVV10's values differed by a median 0.013 eV (1%). But three of those searches ended with another path or site, and had values up to fourfold, or 1.5 eV, apart. RPBE has no dispersion term, so can put a state that dispersion binds, as it does a large adsorbed molecule, far too high. The methods' agreement is therefore also counted without it. A value “on a cluster” is a hybrid's on the slab, corrected to the named method on a cluster that is cut from it, and so isn't independent of that hybrid's."}, {"for": ["hydroxylated α-Al₂O₃(0001), with 15.3 bridging OH per nm²"], "about": "Plane-wave PAW DFT on slabs in VASP 6.6.1, with no zero-point terms. A learned potential proposed the structures, r²SCAN+rVV10 converged them, and any other method is a single point on those. This sort of step missed our check against measurements. Against 4 measured apparent activation energies, of silanes with silica's OH and of water with Al–CH₃, with zero-point terms added, r²SCAN+rVV10 was off by 0.27 eV on average (31% of their mean size), and too low in 2. On the same structures the error was 0.26 eV (30%) in HSE06-D3(BJ), 0.28 eV (33%) in rev-vdW-DF2, 0.48 eV (56%) in RPBE. Of 5 differences over 0.3 eV between those cases, r²SCAN+rVV10 had the right sign in 3, and was off by 0.45 eV (55%) on average. One reference was measured in supercritical CO₂, and one is our slope through two measured rates. No barrier of a metal precursor, or on a nitride, was checked. As a rough test of energies, one molecule's ligand exchanges in r²SCAN+rVV10 released this share of a whole cycle's measured heat, which includes the film's condensation: 72% for Al₂O₃. These checks, and any counts of repeated searches, are from calculations in our DFT code, another code. On our DFT code's structures for 81 cases, VASP's barriers and energies differed from that code's by a mean 0.016 eV in r²SCAN+rVV10 (1.4% of their mean size), by 0.009 eV or less in HSE06-D3(BJ) and RPBE (under 1%), and by 0.031 eV in rev-vdW-DF2 (3%). In the 38 quickest of 64 cases that were repeated whole, r²SCAN+rVV10's values differed by a median 0.013 eV (1%). But three of those searches ended with another path or site, and had values up to fourfold, or 1.5 eV, apart. RPBE has no dispersion term, so can put a state that dispersion binds, as it does a large adsorbed molecule, far too high. The methods' agreement is therefore also counted without it."}, {"for": ["α-cristobalite SiO₂(101) with 4.9 single silanols per nm²", "β-Si₃N₄(0001) with 6.0 NH₂ and 6.0 NH per nm²"], "about": "Plane-wave PAW DFT on slabs in VASP 6.6.1, with no zero-point terms. A learned potential proposed the structures, r²SCAN+rVV10 converged them, and any other method is a single point on those. This sort of step missed our check against measurements. Against 4 measured apparent activation energies, of silanes with silica's OH and of water with Al–CH₃, with zero-point terms added, r²SCAN+rVV10 was off by 0.27 eV on average (31% of their mean size), and too low in 2. On the same structures the error was 0.26 eV (30%) in HSE06-D3(BJ), 0.28 eV (33%) in rev-vdW-DF2, 0.48 eV (56%) in RPBE. Of 5 differences over 0.3 eV between those cases, r²SCAN+rVV10 had the right sign in 3, and was off by 0.45 eV (55%) on average. One reference was measured in supercritical CO₂, and one is our slope through two measured rates. No barrier of a metal precursor, or on a nitride, was checked. As a rough test of energies, one molecule's ligand exchanges in r²SCAN+rVV10 released this share of a whole cycle's measured heat, which includes the film's condensation: 72% for Al₂O₃. These checks, and any counts of repeated searches, are from calculations in our DFT code, another code. On our DFT code's structures for 81 cases, VASP's barriers and energies differed from that code's by a mean 0.016 eV in r²SCAN+rVV10 (1.4% of their mean size), by 0.009 eV or less in HSE06-D3(BJ) and RPBE (under 1%), and by 0.031 eV in rev-vdW-DF2 (3%). In the 38 quickest of 64 cases that were repeated whole, r²SCAN+rVV10's values differed by a median 0.013 eV (1%). But three of those searches ended with another path or site, and had values up to fourfold, or 1.5 eV, apart. RPBE has no dispersion term, so can put a state that dispersion binds, as it does a large adsorbed molecule, far too high. The methods' agreement is therefore also counted without it. A value “on a cluster” is a hybrid's on the slab, corrected to the named method on a cluster that is cut from it, and so isn't independent of that hybrid's."}], "members": [{"member": "Si(100)-(2×1), with one H on each dimer atom", "r²SCAN+rVV10": 0.98, "CCSD(T) on a cluster": 1.15, "HSE06-D3(BJ)": 0.92, "rev-vdW-DF2": 0.91, "RPBE": 1.48, "ωB97M-V on a cluster": 1.19}, {"member": "hydroxylated α-Al₂O₃(0001), with 15.3 bridging OH per nm²", "r²SCAN+rVV10": 1.4, "HSE06-D3(BJ)": 1.32, "rev-vdW-DF2": 1.32, "RPBE": 2.1}, {"member": "α-cristobalite SiO₂(101) with 4.9 single silanols per nm²", "r²SCAN+rVV10": 0.94, "CCSD(T) on a cluster": 1.1, "HSE06-D3(BJ)": 0.95, "rev-vdW-DF2": 0.88, "RPBE": 1.3, "ωB97M-V on a cluster": 1.08}, {"member": "β-Si₃N₄(0001) with 6.0 NH₂ and 6.0 NH per nm²", "r²SCAN+rVV10": 1.51, "CCSD(T) on a cluster": 1.7, "HSE06-D3(BJ)": 1.55, "rev-vdW-DF2": 1.46, "RPBE": 1.58, "ωB97M-V on a cluster": 1.66}], "agreement": {"margin": 0.03, "all methods but CCSD(T) on a cluster and RPBE and ωB97M-V on a cluster": {"on_each_member's_sign": {"agree": 4, "disagree": 0}, "on_each_pair's_order": {"agree": 5, "disagree": 0, "too_close_to_tell": 1}}, "all methods": {"on_each_member's_sign": {"agree": 4, "disagree": 0}, "on_each_pair's_order": {"agree": 4, "disagree": 1, "too_close_to_tell": 1}}, "HSE06-D3(BJ) against r²SCAN+rVV10": {"on_each_member's_sign": {"agree": 4, "disagree": 0}, "on_each_pair's_order": {"agree": 5, "disagree": 0, "too_close_to_tell": 1}, "mean_difference": -0.0225, "mean_absolute_difference_as_percent_of_the_mean_size": 3.9, "mean_absolute_difference_in_changes_between_members_as_percent_of_their_mean_size": 20.2}, "rev-vdW-DF2 against r²SCAN+rVV10": {"on_each_member's_sign": {"agree": 4, "disagree": 0}, "on_each_pair's_order": {"agree": 5, "disagree": 0, "too_close_to_tell": 1}, "mean_difference": -0.065, "mean_absolute_difference_as_percent_of_the_mean_size": 5.4, "mean_absolute_difference_in_changes_between_members_as_percent_of_their_mean_size": 4.7}, "RPBE against r²SCAN+rVV10": {"on_each_member's_sign": {"agree": 4, "disagree": 0}, "on_each_pair's_order": {"agree": 5, "disagree": 1}, "mean_difference": 0.408, "mean_absolute_difference_as_percent_of_the_mean_size": 33.7, "mean_absolute_difference_in_changes_between_members_as_percent_of_their_mean_size": 95.3}, "CCSD(T) on a cluster against r²SCAN+rVV10": {"on_each_member's_sign": {"agree": 3, "disagree": 0}, "on_each_pair's_order": {"agree": 3, "disagree": 0}, "mean_difference": 0.173, "mean_absolute_difference_as_percent_of_the_mean_size": 15.2, "mean_absolute_difference_in_changes_between_members_as_percent_of_their_mean_size": 5.3}, "ωB97M-V on a cluster against r²SCAN+rVV10": {"on_each_member's_sign": {"agree": 3, "disagree": 0}, "on_each_pair's_order": {"agree": 3, "disagree": 0}, "mean_difference": 0.167, "mean_absolute_difference_as_percent_of_the_mean_size": 14.6, "mean_absolute_difference_in_changes_between_members_as_percent_of_their_mean_size": 12.3}}}, {"quantity": "the saddle's energy from the gas, in eV", "methods_and_checks": [{"for": ["Si(100)-(2×1), with one H on each dimer atom"], "about": "Plane-wave PAW DFT on slabs in VASP 6.6.1, with no zero-point terms. A learned potential proposed the structures, r²SCAN+rVV10 converged them, and any other method is a single point on those. This sort of step hasn't been checked against measurements. Where 17 of our saddles' energies from the gas were set against experiments, mostly for small molecules on silicon and metals, r²SCAN+rVV10 was off by 0.38 eV on average (70% of their mean size), and too low in 16. On the same structures the error was 0.30 eV (55%) in rev-vdW-DF2, 0.28 eV (51%) in RPBE. These checks, and any counts of repeated searches, are from calculations in our DFT code, another code. On our DFT code's structures for 81 cases, VASP's barriers and energies differed from that code's by a mean 0.016 eV in r²SCAN+rVV10 (1.4% of their mean size), by 0.009 eV or less in HSE06-D3(BJ) and RPBE (under 1%), and by 0.031 eV in rev-vdW-DF2 (3%). In the 38 quickest of 64 cases that were repeated whole, r²SCAN+rVV10's values differed by a median 0.013 eV (1%). But three of those searches ended with another path or site, and had values up to fourfold, or 1.5 eV, apart. RPBE has no dispersion term, so can put a state that dispersion binds, as it does a large adsorbed molecule, far too high. The methods' agreement is therefore also counted without it. A value “on a cluster” is a hybrid's on the slab, corrected to the named method on a cluster that is cut from it, and so isn't independent of that hybrid's."}, {"for": ["hydroxylated α-Al₂O₃(0001), with 15.3 bridging OH per nm²"], "about": "Plane-wave PAW DFT on slabs in VASP 6.6.1, with no zero-point terms. A learned potential proposed the structures, r²SCAN+rVV10 converged them, and any other method is a single point on those. This sort of step missed our check against measurements. Against 4 measured apparent activation energies, of silanes with silica's OH and of water with Al–CH₃, with zero-point terms added, r²SCAN+rVV10 was off by 0.27 eV on average (31% of their mean size), and too low in 2. On the same structures the error was 0.26 eV (30%) in HSE06-D3(BJ), 0.28 eV (33%) in rev-vdW-DF2, 0.48 eV (56%) in RPBE. Of 5 differences over 0.3 eV between those cases, r²SCAN+rVV10 had the right sign in 3, and was off by 0.45 eV (55%) on average. One reference was measured in supercritical CO₂, and one is our slope through two measured rates. No barrier of a metal precursor, or on a nitride, was checked. As a rough test of energies, one molecule's ligand exchanges in r²SCAN+rVV10 released this share of a whole cycle's measured heat, which includes the film's condensation: 72% for Al₂O₃. These checks, and any counts of repeated searches, are from calculations in our DFT code, another code. On our DFT code's structures for 81 cases, VASP's barriers and energies differed from that code's by a mean 0.016 eV in r²SCAN+rVV10 (1.4% of their mean size), by 0.009 eV or less in HSE06-D3(BJ) and RPBE (under 1%), and by 0.031 eV in rev-vdW-DF2 (3%). In the 38 quickest of 64 cases that were repeated whole, r²SCAN+rVV10's values differed by a median 0.013 eV (1%). But three of those searches ended with another path or site, and had values up to fourfold, or 1.5 eV, apart. RPBE has no dispersion term, so can put a state that dispersion binds, as it does a large adsorbed molecule, far too high. The methods' agreement is therefore also counted without it."}, {"for": ["α-cristobalite SiO₂(101) with 4.9 single silanols per nm²", "β-Si₃N₄(0001) with 6.0 NH₂ and 6.0 NH per nm²"], "about": "Plane-wave PAW DFT on slabs in VASP 6.6.1, with no zero-point terms. A learned potential proposed the structures, r²SCAN+rVV10 converged them, and any other method is a single point on those. This sort of step missed our check against measurements. Against 4 measured apparent activation energies, of silanes with silica's OH and of water with Al–CH₃, with zero-point terms added, r²SCAN+rVV10 was off by 0.27 eV on average (31% of their mean size), and too low in 2. On the same structures the error was 0.26 eV (30%) in HSE06-D3(BJ), 0.28 eV (33%) in rev-vdW-DF2, 0.48 eV (56%) in RPBE. Of 5 differences over 0.3 eV between those cases, r²SCAN+rVV10 had the right sign in 3, and was off by 0.45 eV (55%) on average. One reference was measured in supercritical CO₂, and one is our slope through two measured rates. No barrier of a metal precursor, or on a nitride, was checked. As a rough test of energies, one molecule's ligand exchanges in r²SCAN+rVV10 released this share of a whole cycle's measured heat, which includes the film's condensation: 72% for Al₂O₃. These checks, and any counts of repeated searches, are from calculations in our DFT code, another code. On our DFT code's structures for 81 cases, VASP's barriers and energies differed from that code's by a mean 0.016 eV in r²SCAN+rVV10 (1.4% of their mean size), by 0.009 eV or less in HSE06-D3(BJ) and RPBE (under 1%), and by 0.031 eV in rev-vdW-DF2 (3%). In the 38 quickest of 64 cases that were repeated whole, r²SCAN+rVV10's values differed by a median 0.013 eV (1%). But three of those searches ended with another path or site, and had values up to fourfold, or 1.5 eV, apart. RPBE has no dispersion term, so can put a state that dispersion binds, as it does a large adsorbed molecule, far too high. The methods' agreement is therefore also counted without it. A value “on a cluster” is a hybrid's on the slab, corrected to the named method on a cluster that is cut from it, and so isn't independent of that hybrid's."}], "members": [{"member": "Si(100)-(2×1), with one H on each dimer atom", "r²SCAN+rVV10": 0.7, "CCSD(T) on a cluster": 0.8, "HSE06-D3(BJ)": 0.56, "rev-vdW-DF2": 0.6, "RPBE": 1.48, "ωB97M-V on a cluster": 0.85}, {"member": "hydroxylated α-Al₂O₃(0001), with 15.3 bridging OH per nm²", "r²SCAN+rVV10": 0.86, "HSE06-D3(BJ)": 0.77, "rev-vdW-DF2": 0.84, "RPBE": 2.1}, {"member": "α-cristobalite SiO₂(101) with 4.9 single silanols per nm²", "r²SCAN+rVV10": 0.54, "CCSD(T) on a cluster": 0.68, "HSE06-D3(BJ)": 0.55, "rev-vdW-DF2": 0.52, "RPBE": 1.3, "ωB97M-V on a cluster": 0.65}, {"member": "β-Si₃N₄(0001) with 6.0 NH₂ and 6.0 NH per nm²", "r²SCAN+rVV10": 0.66, "CCSD(T) on a cluster": 0.74, "HSE06-D3(BJ)": 0.6, "rev-vdW-DF2": 0.64, "RPBE": 1.58, "ωB97M-V on a cluster": 0.77}], "agreement": {"margin": 0.03, "all methods but CCSD(T) on a cluster and RPBE and ωB97M-V on a cluster": {"on_each_member's_sign": {"agree": 4, "disagree": 0}, "on_each_pair's_order": {"agree": 4, "disagree": 1, "too_close_to_tell": 1}}, "all methods": {"on_each_member's_sign": {"agree": 4, "disagree": 0}, "on_each_pair's_order": {"agree": 4, "disagree": 1, "too_close_to_tell": 1}}, "HSE06-D3(BJ) against r²SCAN+rVV10": {"on_each_member's_sign": {"agree": 4, "disagree": 0}, "on_each_pair's_order": {"agree": 4, "disagree": 1, "too_close_to_tell": 1}, "mean_difference": -0.07, "mean_absolute_difference_as_percent_of_the_mean_size": 10.9, "mean_absolute_difference_in_changes_between_members_as_percent_of_their_mean_size": 48.0}, "rev-vdW-DF2 against r²SCAN+rVV10": {"on_each_member's_sign": {"agree": 4, "disagree": 0}, "on_each_pair's_order": {"agree": 5, "disagree": 1}, "mean_difference": -0.04, "mean_absolute_difference_as_percent_of_the_mean_size": 5.8, "mean_absolute_difference_in_changes_between_members_as_percent_of_their_mean_size": 24.0}, "RPBE against r²SCAN+rVV10": {"on_each_member's_sign": {"agree": 4, "disagree": 0}, "on_each_pair's_order": {"agree": 5, "disagree": 1}, "mean_difference": 0.925, "mean_absolute_difference_as_percent_of_the_mean_size": 134.1, "mean_absolute_difference_in_changes_between_members_as_percent_of_their_mean_size": 158.0}, "CCSD(T) on a cluster against r²SCAN+rVV10": {"on_each_member's_sign": {"agree": 3, "disagree": 0}, "on_each_pair's_order": {"agree": 3, "disagree": 0}, "mean_difference": 0.107, "mean_absolute_difference_as_percent_of_the_mean_size": 16.8, "mean_absolute_difference_in_changes_between_members_as_percent_of_their_mean_size": 37.5}, "ωB97M-V on a cluster against r²SCAN+rVV10": {"on_each_member's_sign": {"agree": 3, "disagree": 0}, "on_each_pair's_order": {"agree": 3, "disagree": 0}, "mean_difference": 0.123, "mean_absolute_difference_as_percent_of_the_mean_size": 19.5, "mean_absolute_difference_in_changes_between_members_as_percent_of_their_mean_size": 25.0}}}, {"quantity": "the adsorption energy, in eV", "methods_and_checks": [{"for": ["Si(100)-(2×1), with one H on each dimer atom"], "about": "Plane-wave PAW DFT on slabs in VASP 6.6.1, with no zero-point terms. A learned potential proposed the structures, r²SCAN+rVV10 converged them, and any other method is a single point on those. This sort of step hasn't been checked against measurements. Where 17 of our saddles' energies from the gas were set against experiments, mostly for small molecules on silicon and metals, r²SCAN+rVV10 was off by 0.38 eV on average (70% of their mean size), and too low in 16. On the same structures the error was 0.30 eV (55%) in rev-vdW-DF2, 0.28 eV (51%) in RPBE. These checks, and any counts of repeated searches, are from calculations in our DFT code, another code. On our DFT code's structures for 81 cases, VASP's barriers and energies differed from that code's by a mean 0.016 eV in r²SCAN+rVV10 (1.4% of their mean size), by 0.009 eV or less in HSE06-D3(BJ) and RPBE (under 1%), and by 0.031 eV in rev-vdW-DF2 (3%). In the 38 quickest of 64 cases that were repeated whole, r²SCAN+rVV10's values differed by a median 0.013 eV (1%). But three of those searches ended with another path or site, and had values up to fourfold, or 1.5 eV, apart. RPBE has no dispersion term, so can put a state that dispersion binds, as it does a large adsorbed molecule, far too high. The methods' agreement is therefore also counted without it. A value “on a cluster” is a hybrid's on the slab, corrected to the named method on a cluster that is cut from it, and so isn't independent of that hybrid's."}, {"for": ["hydroxylated α-Al₂O₃(0001), with 15.3 bridging OH per nm²"], "about": "Plane-wave PAW DFT on slabs in VASP 6.6.1, with no zero-point terms. A learned potential proposed the structures, r²SCAN+rVV10 converged them, and any other method is a single point on those. This sort of step missed our check against measurements. Against 4 measured apparent activation energies, of silanes with silica's OH and of water with Al–CH₃, with zero-point terms added, r²SCAN+rVV10 was off by 0.27 eV on average (31% of their mean size), and too low in 2. On the same structures the error was 0.26 eV (30%) in HSE06-D3(BJ), 0.28 eV (33%) in rev-vdW-DF2, 0.48 eV (56%) in RPBE. Of 5 differences over 0.3 eV between those cases, r²SCAN+rVV10 had the right sign in 3, and was off by 0.45 eV (55%) on average. One reference was measured in supercritical CO₂, and one is our slope through two measured rates. No barrier of a metal precursor, or on a nitride, was checked. As a rough test of energies, one molecule's ligand exchanges in r²SCAN+rVV10 released this share of a whole cycle's measured heat, which includes the film's condensation: 72% for Al₂O₃. These checks, and any counts of repeated searches, are from calculations in our DFT code, another code. On our DFT code's structures for 81 cases, VASP's barriers and energies differed from that code's by a mean 0.016 eV in r²SCAN+rVV10 (1.4% of their mean size), by 0.009 eV or less in HSE06-D3(BJ) and RPBE (under 1%), and by 0.031 eV in rev-vdW-DF2 (3%). In the 38 quickest of 64 cases that were repeated whole, r²SCAN+rVV10's values differed by a median 0.013 eV (1%). But three of those searches ended with another path or site, and had values up to fourfold, or 1.5 eV, apart. RPBE has no dispersion term, so can put a state that dispersion binds, as it does a large adsorbed molecule, far too high. The methods' agreement is therefore also counted without it."}, {"for": ["α-cristobalite SiO₂(101) with 4.9 single silanols per nm²", "β-Si₃N₄(0001) with 6.0 NH₂ and 6.0 NH per nm²"], "about": "Plane-wave PAW DFT on slabs in VASP 6.6.1, with no zero-point terms. A learned potential proposed the structures, r²SCAN+rVV10 converged them, and any other method is a single point on those. This sort of step missed our check against measurements. Against 4 measured apparent activation energies, of silanes with silica's OH and of water with Al–CH₃, with zero-point terms added, r²SCAN+rVV10 was off by 0.27 eV on average (31% of their mean size), and too low in 2. On the same structures the error was 0.26 eV (30%) in HSE06-D3(BJ), 0.28 eV (33%) in rev-vdW-DF2, 0.48 eV (56%) in RPBE. Of 5 differences over 0.3 eV between those cases, r²SCAN+rVV10 had the right sign in 3, and was off by 0.45 eV (55%) on average. One reference was measured in supercritical CO₂, and one is our slope through two measured rates. No barrier of a metal precursor, or on a nitride, was checked. As a rough test of energies, one molecule's ligand exchanges in r²SCAN+rVV10 released this share of a whole cycle's measured heat, which includes the film's condensation: 72% for Al₂O₃. These checks, and any counts of repeated searches, are from calculations in our DFT code, another code. On our DFT code's structures for 81 cases, VASP's barriers and energies differed from that code's by a mean 0.016 eV in r²SCAN+rVV10 (1.4% of their mean size), by 0.009 eV or less in HSE06-D3(BJ) and RPBE (under 1%), and by 0.031 eV in rev-vdW-DF2 (3%). In the 38 quickest of 64 cases that were repeated whole, r²SCAN+rVV10's values differed by a median 0.013 eV (1%). But three of those searches ended with another path or site, and had values up to fourfold, or 1.5 eV, apart. RPBE has no dispersion term, so can put a state that dispersion binds, as it does a large adsorbed molecule, far too high. The methods' agreement is therefore also counted without it. A value “on a cluster” is a hybrid's on the slab, corrected to the named method on a cluster that is cut from it, and so isn't independent of that hybrid's."}], "members": [{"member": "Si(100)-(2×1), with one H on each dimer atom", "r²SCAN+rVV10": -0.29, "CCSD(T) on a cluster": -0.34, "HSE06-D3(BJ)": -0.36, "rev-vdW-DF2": -0.31, "RPBE": 0.21, "ωB97M-V on a cluster": -0.34}, {"member": "hydroxylated α-Al₂O₃(0001), with 15.3 bridging OH per nm²", "r²SCAN+rVV10": -0.54, "HSE06-D3(BJ)": -0.55, "rev-vdW-DF2": -0.48, "RPBE": 0.32}, {"member": "α-cristobalite SiO₂(101) with 4.9 single silanols per nm²", "r²SCAN+rVV10": -0.4, "CCSD(T) on a cluster": -0.42, "HSE06-D3(BJ)": -0.4, "rev-vdW-DF2": -0.36, "RPBE": 0.24, "ωB97M-V on a cluster": -0.42}, {"member": "β-Si₃N₄(0001) with 6.0 NH₂ and 6.0 NH per nm²", "r²SCAN+rVV10": -0.85, "CCSD(T) on a cluster": -0.96, "HSE06-D3(BJ)": -0.96, "rev-vdW-DF2": -0.82, "RPBE": 0.14, "ωB97M-V on a cluster": -0.9}], "agreement": {"margin": 0.03, "all methods but CCSD(T) on a cluster and RPBE and ωB97M-V on a cluster": {"on_each_member's_sign": {"agree": 4, "disagree": 0}, "on_each_pair's_order": {"agree": 6, "disagree": 0}}, "all methods": {"on_each_member's_sign": {"agree": 0, "disagree": 4}, "on_each_pair's_order": {"agree": 3, "disagree": 2, "too_close_to_tell": 1}}, "HSE06-D3(BJ) against r²SCAN+rVV10": {"on_each_member's_sign": {"agree": 4, "disagree": 0}, "on_each_pair's_order": {"agree": 6, "disagree": 0}, "mean_difference": -0.0475, "mean_absolute_difference_as_percent_of_the_mean_size": 9.1, "mean_absolute_difference_in_changes_between_members_as_percent_of_their_mean_size": 21.4}, "rev-vdW-DF2 against r²SCAN+rVV10": {"on_each_member's_sign": {"agree": 4, "disagree": 0}, "on_each_pair's_order": {"agree": 6, "disagree": 0}, "mean_difference": 0.0275, "mean_absolute_difference_as_percent_of_the_mean_size": 7.2, "mean_absolute_difference_in_changes_between_members_as_percent_of_their_mean_size": 13.7}, "RPBE against r²SCAN+rVV10": {"on_each_member's_sign": {"agree": 0, "disagree": 4}, "on_each_pair's_order": {"agree": 3, "disagree": 2, "too_close_to_tell": 1}, "mean_difference": 0.748, "mean_absolute_difference_as_percent_of_the_mean_size": 143.8, "mean_absolute_difference_in_changes_between_members_as_percent_of_their_mean_size": 92.9}, "CCSD(T) on a cluster against r²SCAN+rVV10": {"on_each_member's_sign": {"agree": 3, "disagree": 0}, "on_each_pair's_order": {"agree": 3, "disagree": 0}, "mean_difference": -0.06, "mean_absolute_difference_as_percent_of_the_mean_size": 11.7, "mean_absolute_difference_in_changes_between_members_as_percent_of_their_mean_size": 16.1}, "ωB97M-V on a cluster against r²SCAN+rVV10": {"on_each_member's_sign": {"agree": 3, "disagree": 0}, "on_each_pair's_order": {"agree": 3, "disagree": 0}, "mean_difference": -0.04, "mean_absolute_difference_as_percent_of_the_mean_size": 7.8, "mean_absolute_difference_in_changes_between_members_as_percent_of_their_mean_size": 5.4}}}, {"quantity": "the reaction energy, in eV", "methods_and_checks": [{"for": ["Si(100)-(2×1), with one H on each dimer atom"], "about": "Plane-wave PAW DFT on slabs in VASP 6.6.1, with no zero-point terms. A learned potential proposed the structures, r²SCAN+rVV10 converged them, and any other method is a single point on those. This sort of step hasn't been checked against measurements. Where 17 of our saddles' energies from the gas were set against experiments, mostly for small molecules on silicon and metals, r²SCAN+rVV10 was off by 0.38 eV on average (70% of their mean size), and too low in 16. On the same structures the error was 0.30 eV (55%) in rev-vdW-DF2, 0.28 eV (51%) in RPBE. These checks, and any counts of repeated searches, are from calculations in our DFT code, another code. On our DFT code's structures for 81 cases, VASP's barriers and energies differed from that code's by a mean 0.016 eV in r²SCAN+rVV10 (1.4% of their mean size), by 0.009 eV or less in HSE06-D3(BJ) and RPBE (under 1%), and by 0.031 eV in rev-vdW-DF2 (3%). In the 38 quickest of 64 cases that were repeated whole, r²SCAN+rVV10's values differed by a median 0.013 eV (1%). But three of those searches ended with another path or site, and had values up to fourfold, or 1.5 eV, apart. RPBE has no dispersion term, so can put a state that dispersion binds, as it does a large adsorbed molecule, far too high. The methods' agreement is therefore also counted without it. A value “on a cluster” is a hybrid's on the slab, corrected to the named method on a cluster that is cut from it, and so isn't independent of that hybrid's."}, {"for": ["hydroxylated α-Al₂O₃(0001), with 15.3 bridging OH per nm²"], "about": "Plane-wave PAW DFT on slabs in VASP 6.6.1, with no zero-point terms. A learned potential proposed the structures, r²SCAN+rVV10 converged them, and any other method is a single point on those. This sort of step missed our check against measurements. Against 4 measured apparent activation energies, of silanes with silica's OH and of water with Al–CH₃, with zero-point terms added, r²SCAN+rVV10 was off by 0.27 eV on average (31% of their mean size), and too low in 2. On the same structures the error was 0.26 eV (30%) in HSE06-D3(BJ), 0.28 eV (33%) in rev-vdW-DF2, 0.48 eV (56%) in RPBE. Of 5 differences over 0.3 eV between those cases, r²SCAN+rVV10 had the right sign in 3, and was off by 0.45 eV (55%) on average. One reference was measured in supercritical CO₂, and one is our slope through two measured rates. No barrier of a metal precursor, or on a nitride, was checked. As a rough test of energies, one molecule's ligand exchanges in r²SCAN+rVV10 released this share of a whole cycle's measured heat, which includes the film's condensation: 72% for Al₂O₃. These checks, and any counts of repeated searches, are from calculations in our DFT code, another code. On our DFT code's structures for 81 cases, VASP's barriers and energies differed from that code's by a mean 0.016 eV in r²SCAN+rVV10 (1.4% of their mean size), by 0.009 eV or less in HSE06-D3(BJ) and RPBE (under 1%), and by 0.031 eV in rev-vdW-DF2 (3%). In the 38 quickest of 64 cases that were repeated whole, r²SCAN+rVV10's values differed by a median 0.013 eV (1%). But three of those searches ended with another path or site, and had values up to fourfold, or 1.5 eV, apart. RPBE has no dispersion term, so can put a state that dispersion binds, as it does a large adsorbed molecule, far too high. The methods' agreement is therefore also counted without it."}, {"for": ["α-cristobalite SiO₂(101) with 4.9 single silanols per nm²", "β-Si₃N₄(0001) with 6.0 NH₂ and 6.0 NH per nm²"], "about": "Plane-wave PAW DFT on slabs in VASP 6.6.1, with no zero-point terms. A learned potential proposed the structures, r²SCAN+rVV10 converged them, and any other method is a single point on those. This sort of step missed our check against measurements. Against 4 measured apparent activation energies, of silanes with silica's OH and of water with Al–CH₃, with zero-point terms added, r²SCAN+rVV10 was off by 0.27 eV on average (31% of their mean size), and too low in 2. On the same structures the error was 0.26 eV (30%) in HSE06-D3(BJ), 0.28 eV (33%) in rev-vdW-DF2, 0.48 eV (56%) in RPBE. Of 5 differences over 0.3 eV between those cases, r²SCAN+rVV10 had the right sign in 3, and was off by 0.45 eV (55%) on average. One reference was measured in supercritical CO₂, and one is our slope through two measured rates. No barrier of a metal precursor, or on a nitride, was checked. As a rough test of energies, one molecule's ligand exchanges in r²SCAN+rVV10 released this share of a whole cycle's measured heat, which includes the film's condensation: 72% for Al₂O₃. These checks, and any counts of repeated searches, are from calculations in our DFT code, another code. On our DFT code's structures for 81 cases, VASP's barriers and energies differed from that code's by a mean 0.016 eV in r²SCAN+rVV10 (1.4% of their mean size), by 0.009 eV or less in HSE06-D3(BJ) and RPBE (under 1%), and by 0.031 eV in rev-vdW-DF2 (3%). In the 38 quickest of 64 cases that were repeated whole, r²SCAN+rVV10's values differed by a median 0.013 eV (1%). But three of those searches ended with another path or site, and had values up to fourfold, or 1.5 eV, apart. RPBE has no dispersion term, so can put a state that dispersion binds, as it does a large adsorbed molecule, far too high. The methods' agreement is therefore also counted without it. A value “on a cluster” is a hybrid's on the slab, corrected to the named method on a cluster that is cut from it, and so isn't independent of that hybrid's."}], "members": [{"member": "Si(100)-(2×1), with one H on each dimer atom", "r²SCAN+rVV10": -0.2, "CCSD(T) on a cluster": -0.23, "HSE06-D3(BJ)": -0.29, "rev-vdW-DF2": -0.25, "RPBE": 0.07, "ωB97M-V on a cluster": -0.18}, {"member": "hydroxylated α-Al₂O₃(0001), with 15.3 bridging OH per nm²", "r²SCAN+rVV10": -1.28, "HSE06-D3(BJ)": -1.29, "rev-vdW-DF2": -1.24, "RPBE": -0.59}, {"member": "α-cristobalite SiO₂(101) with 4.9 single silanols per nm²", "r²SCAN+rVV10": -1.53, "CCSD(T) on a cluster": -1.61, "HSE06-D3(BJ)": -1.54, "rev-vdW-DF2": -1.49, "RPBE": -1.17, "ωB97M-V on a cluster": -1.58}, {"member": "β-Si₃N₄(0001) with 6.0 NH₂ and 6.0 NH per nm²", "r²SCAN+rVV10": -1.4, "CCSD(T) on a cluster": -1.5, "HSE06-D3(BJ)": -1.46, "rev-vdW-DF2": -1.39, "RPBE": -0.96, "ωB97M-V on a cluster": -1.46}], "agreement": {"margin": 0.03, "all methods but CCSD(T) on a cluster and RPBE and ωB97M-V on a cluster": {"on_each_member's_sign": {"agree": 4, "disagree": 0}, "on_each_pair's_order": {"agree": 6, "disagree": 0}}, "all methods": {"on_each_member's_sign": {"agree": 3, "disagree": 1}, "on_each_pair's_order": {"agree": 6, "disagree": 0}}, "HSE06-D3(BJ) against r²SCAN+rVV10": {"on_each_member's_sign": {"agree": 4, "disagree": 0}, "on_each_pair's_order": {"agree": 6, "disagree": 0}, "mean_difference": -0.0425, "mean_absolute_difference_as_percent_of_the_mean_size": 3.9, "mean_absolute_difference_in_changes_between_members_as_percent_of_their_mean_size": 7.1}, "rev-vdW-DF2 against r²SCAN+rVV10": {"on_each_member's_sign": {"agree": 4, "disagree": 0}, "on_each_pair's_order": {"agree": 6, "disagree": 0}, "mean_difference": 0.01, "mean_absolute_difference_as_percent_of_the_mean_size": 3.2, "mean_absolute_difference_in_changes_between_members_as_percent_of_their_mean_size": 7.3}, "RPBE against r²SCAN+rVV10": {"on_each_member's_sign": {"agree": 3, "disagree": 1}, "on_each_pair's_order": {"agree": 6, "disagree": 0}, "mean_difference": 0.44, "mean_absolute_difference_as_percent_of_the_mean_size": 39.9, "mean_absolute_difference_in_changes_between_members_as_percent_of_their_mean_size": 32.6}, "CCSD(T) on a cluster against r²SCAN+rVV10": {"on_each_member's_sign": {"agree": 3, "disagree": 0}, "on_each_pair's_order": {"agree": 3, "disagree": 0}, "mean_difference": -0.07, "mean_absolute_difference_as_percent_of_the_mean_size": 6.7, "mean_absolute_difference_in_changes_between_members_as_percent_of_their_mean_size": 5.3}, "ωB97M-V on a cluster against r²SCAN+rVV10": {"on_each_member's_sign": {"agree": 3, "disagree": 0}, "on_each_pair's_order": {"agree": 3, "disagree": 0}, "mean_difference": -0.03, "mean_absolute_difference_as_percent_of_the_mean_size": 4.2, "mean_absolute_difference_in_changes_between_members_as_percent_of_their_mean_size": 6.0}}}]}